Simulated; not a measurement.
{"formula": "Mo2C", "space_group": "Pnnm", "property": "Raman spectrum", "method": {"name": "harmonic modes at Γ, from force constants by perturbation theory in r²SCAN", "program": "The DFT code, with our own scripts for the modes and their symmetries", "known_error": "In our tests on 8 metals, half of 23 measured Raman lines were met within 2.1%, but three were 13 to 15% off."}, "notes": ["The lines' areas aren't calculated.", "The k-points can move a metal's low modes far: in our tests a denser mesh raised one by half in one metal, and made a large imaginary one real in another."], "caution": "Some of these results are doubtful; see the notes after them.", "structure": {"cell": {"a": 4.694, "b": 5.247, "c": 3.019}, "sites": [["Mo", "4g", 0.2415, 0.345, 0], ["C", "2a", 0, 0, 0]], "relaxed_in": "r²SCAN", "starting_structure": "a calculated one from the Alexandria database"}, "values": {"lines_allowed_by_symmetry": 6, "strongest_line_cm-1": null, "strongest_line_percent_of_area": null, "strongest_line_efficiency_1e-9_per_cm_per_sr": null, "total_efficiency_1e-9_per_cm_per_sr": null, "lines": [{"frequency_cm-1": 140, "symmetry": "Ag", "kinetic_energy_and_motion": "Mo 100%"}, {"frequency_cm-1": 175, "symmetry": "B1g", "kinetic_energy_and_motion": "Mo 100%"}, {"frequency_cm-1": 188, "symmetry": "B3g", "kinetic_energy_and_motion": "Mo 100%"}, {"frequency_cm-1": 191, "symmetry": "B2g", "kinetic_energy_and_motion": "Mo 100%"}, {"frequency_cm-1": 239, "symmetry": "Ag", "kinetic_energy_and_motion": "Mo 100%"}, {"frequency_cm-1": 313, "symmetry": "B1g", "kinetic_energy_and_motion": "Mo 100%"}], "optical_modes_by_where_symmetry_allows_them": {"Raman": "2Ag + 2B1g + B2g + B3g", "infrared": "B1u + 3B2u + 3B3u", "neither Raman nor infrared": "2Au"}}, "ground_state": {"method": "r²SCAN", "program": "dft", "energy_above_hull_meV_per_atom": 0, "magnetic_order": "none"}, "notes_on_the_results": {"notes": ["In r²SCAN the crystal has no gap, so any laser would be in resonance.", "A separate calculation of its harmonic spectrum, by frozen waves, found no imaginary mode at its own wavevectors."]}, "run_times": {"this_property": ["r²SCAN DFPT Γ-point phonons with their ground state (6 atoms, 1,152 k-points): 2.6 min on 16 vCPUs (AMD EPYC)."]}}